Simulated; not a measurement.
{"formula": "La3GeTe2", "space_group": "C2/c", "property": "plasma frequency and Fermi velocity", "method": {"name": "r²SCAN+rVV10", "program": "The DFT code and BoltzTraP2 26.3.1", "known_error": "In our tests on 28 metals, its plasma frequencies missed the measured ones by 13% in the median and were mostly too high, most of all in the magnets Fe and FeSn, at 1.7 and 2.6 times the measured."}, "notes": ["BoltzTraP2 interpolated the bands from 1241 irreducible k-points. The sums over the Fermi surface are at 300 K, without spin–orbit coupling. The plasma frequency is Drude's, unscreened. All electrons are taken to have one mean free path λ, which isn't calculated. Correlations that make electrons heavier are left out."], "values": {"plasma_frequency_eV": 3.14, "rms_fermi_velocity_1e5_m_per_s": 5.83, "resistivity_times_mean_free_path_1e-16_ohm_m2": 29.6, "lowest_plasma_frequency_eV": 3.04, "highest_plasma_frequency_eV": 3.3, "resistivity_times_mean_free_path_along_best_axis_1e-16_ohm_m2": 26.7, "resistivity_times_mean_free_path_along_worst_axis_1e-16_ohm_m2": 31.8}, "structure": {"cell": {"a": 7.909, "b": 13.56, "c": 7.802, "beta": 109.59}, "sites": [["La", "4c", 0.25, 0.25, 0], ["La", "8f", 0.2248, 0.0757, 0.4975], ["Ge", "4e", 0, 0.9124, 0.25], ["Te", "4e", 0, 0.2566, 0.25], ["Te", "4e", 0, 0.5821, 0.25]], "relaxed_in": "r²SCAN+rVV10", "starting_structure": "a calculated one from the Alexandria database"}, "ground_state": {"method": "r²SCAN+rVV10", "program": "dft", "energy_above_hull_meV_per_atom": 13, "magnetic_order": "none"}, "notes_on_the_results": {"notes": ["The plasma frequency is 3.30 eV along b, 3.08 at 15° from [10−1] and 3.04 at 14° from [101], with a root mean square of 3.14. On their own k-mesh, these sums have 0.37 states per eV and atom at the Fermi level.", "The resistivity times λ is 26.7 × 10⁻¹⁶ Ω m² along b, 30.7 at 20° from a and 31.8 at 20° from the normal to the ab plane, with a harmonic mean of 29.6.", "The remaining notes are on the crystal's structure and ground state.", "The crystal lies 13 meV per atom above another structure of this formula, one from Alexandria in space group Fddd."]}, "run_times": {"this_property": ["r²SCAN+rVV10 single point with band energies, 7 runs (12 atoms, 5×5×5 k-mesh): from 27 s (bands at 64 k-points) to 2.7 min (bands at 1,241 k-points) on 16 vCPUs (Intel Xeon), summing to 8.1 min.", "BoltzTraP2, band interpolation and Boltzmann transport, 4 runs (12 atoms, 4 bands): from 3 s (64 irreducible k-points) to 10 s (1,241 irreducible k-points) on 4 vCPUs (AMD EPYC), summing to 23 s.", "Together these used 2.2 vCPU-hours."]}}